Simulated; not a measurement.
{"formula": "InAl3P4", "space_group": "P-43m", "property": "a dopant's or impurity's charge states, levels and formation energy", "of": {"defect": "O on P's site"}, "series": ["Guests on P's site in InAl3P4 (P-43m)", "O on P's site in different crystals"], "results": {"r²SCAN": {"method": {"name": "r²SCAN supercell at one k-point, searched from several starting structures in PBEsol, corrected for its size, and set against HSE06's band edges, with the energies of the states that are stable or nearly so from a larger supercell of 96 atoms", "program": "VASP 6.6.1 for the supercells and the alignment of the band edges, and our DFT code for the host's permittivities, gap in HSE06 and competing phases, with our own scripts for the search, the relaxations and the size correction", "known_error": "As it's run here, 16 levels of single donors were 0.12 eV from measured ones on average, or 39% of their mean depth. It gave no value for 4 more, which may be the harder ones. The tests of the method as it's run here weren't blind: the calculation, and our rules for which values count, were refined after results on those cases had been seen, though nothing was fitted to them. With earlier builds and no larger supercell, a blind test missed our pass mark on 20 donors, whose depths were 0.15 eV from measured ones on average (75% of the mean depth). Formation energies were checked only for 8 interstitial 3d metals in Si, and were 0.43 eV (16%) from measured ones on average, and mostly too low.", "formation_energies": "They are VASP's, all raised by 0.09 eV, which is our DFT code's difference from it on single points at a charge of +1, each with its own elements. That is because VASP's PAW files here are lighter."}, "values": {"host_band_gap_in_HSE06_eV": 2.4, "stable_charges": [1, -1], "further_charges_may_be_stable": true, "transition_levels": [{"charges": "+1/-1", "above_valence_band_eV": 1.48, "below_conduction_band_eV": 0.92}], "formation_energy_with_fermi_level_at_valence_band_top_eV": {"+1": 1.54, "0": 3.11, "-1": 4.5}, "formation_energy_with_fermi_level_in_mid_gap_eV": 2.74, "growth_for_these_energies": {"favours_the_defect": "most", "chemical_potentials_from_elements_at_0_K_eV": {"O": -5.02, "P": -0.76}, "in_equilibrium_with": ["the phases into which the crystal would decompose, in its place", "elemental In", "solid InP from the Materials Project", "solid AlP from the Materials Project", "solid Al₂O₃ from the Materials Project"]}}, "bader_charges": {"method": "Bader's partition of r²SCAN's density in our DFT code, on VASP's structures and spins, in units of e. They are usually much smaller than formal charges.", "by_the_cell's_charge": {"+1": {"guest": -1.65, "atom_that_it_replaces": -1.89, "nearest_neighbours": [{"element": "In", "count": 1, "mean_charge": 1.08, "in_the_perfect_crystal": 0.95}, {"element": "Al", "count": 2, "mean_charge": 2.3, "in_the_perfect_crystal": 2.2}]}, "−1": {"guest": -1.71, "atom_that_it_replaces": -1.89, "nearest_neighbours": [{"element": "Al", "count": 2, "mean_charge": 2.32, "in_the_perfect_crystal": 2.2}]}}}, "second_code": {"method": "Our DFT code repeated the stable states in r²SCAN as single points on VASP's structures and spins, with its own PAW files and its own energies of the elements. It then searched each for a lower electronic state, with the spin free and the atoms held. The structures, the band edges, any change in a larger supercell and any hydrogen-like estimate are taken from the first calculation, so those aren't checked.", "levels_above_valence_band": {"(+1/−1)": {"VASP_eV": 1.48, "dft_eV": 1.48, "difference_as_percent_of_the_gap": 0.0}}, "formation_energy_from_the_elements_in_mid_gap": {"VASP_eV": -1.61, "dft_eV": -1.52, "difference_as_percent": 5.3}, "search_by_charge": {"+1": "It found no state more than 0.05 eV lower.", "−1": "It found no state more than 0.05 eV lower."}}, "g0w0": {"method": "Our DFT code ran G₀W₀ from r²SCAN, without spin–orbit coupling, on the host's own cell, with a k-mesh of 3×3×3, and on the defect's closed shells, with the supercell's 48 sites and one k-point. A closed shell's quasiparticle gives the level with the atoms held, and our own code corrects that for the cell's size, taking its charge as a point. VASP's energy of the relaxation that follows is added where an electron leaves, and subtracted where one arrives. A level that takes several electrons at once is the mean of its steps. These levels weren't converged in the cell's size or checked against measurements, and a d or f level can depend strongly on the functional from which G₀W₀ starts.", "host's_gap_eV": 2.68, "levels": {"(+1/−1)": {"r²SCAN's_level_as_percent_of_HSE06's_gap": 62, "G₀W₀'s_level_above_its_valence_band_eV": 1.61, "as_percent_of_its_gap": 60, "steps": [{"from_charge": 1, "to_charge": 0, "change_in_a_larger_supercell_eV": -0.02}, {"from_charge": -1, "to_charge": 0, "change_in_a_larger_supercell_eV": -0.02}]}}}}, "HSE06": {"method": {"name": "HSE06 supercell at one k-point, with the atoms relaxed from where r²SCAN left them after a search in PBEsol, and corrected for its size, with r²SCAN's changes of energy in a larger supercell of 96 atoms", "program": "Our DFT code, after the semilocal runs in VASP 6.6.1, with our own scripts for the search, the relaxations and the size correction", "known_error": "As it's run here, 19 levels of single donors were 0.10 eV from measured ones on average, or 32% of their mean depth. It gave no value for 1 more, which may be the harder ones. The tests of the method as it's run here weren't blind: the calculation, and our rules for which values count, were refined after results on those cases had been seen, though nothing was fitted to them. With an earlier build of VASP, no larger supercell and the atoms held, a blind test missed our pass mark on 20 donors, whose depths were 0.13 eV from measured ones on average (59% of the mean depth)."}, "values": {"host_band_gap_eV": 2.4, "stable_charges": [1, -1], "transition_levels": [{"charges": "+1/-1", "above_valence_band_eV": 1.47, "below_conduction_band_eV": 0.93}]}}, "DD-RSH-CAM": {"method": {"name": "DD-RSH-CAM supercell at one k-point, with the atoms relaxed from where r²SCAN left them after a search in PBEsol, and corrected for its size, with r²SCAN's changes of energy in a larger supercell of 96 atoms", "program": "Our DFT code, after the semilocal runs in VASP 6.6.1, with our own scripts for the search, the relaxations and the size correction", "known_error": "As it's run here, 20 levels of single donors were 0.15 eV from measured ones on average, or 50% of their mean depth, and mostly too deep. The tests of the method as it's run here weren't blind: the calculation, and our rules for which values count, were refined after results on those cases had been seen, though nothing was fitted to them. With an earlier build of VASP, no larger supercell and the atoms held, a blind test missed our pass mark on 17 donors, whose depths were 0.19 eV from measured ones on average (79% of the mean depth)."}, "values": {"host_band_gap_eV": 2.55, "stable_charges": [1, -1], "transition_levels": [{"charges": "+1/-1", "above_valence_band_eV": 1.53, "below_conduction_band_eV": 1.02}]}}}, "formation_energy_from_the_elements_in_mid_gap": {"about": "The guest comes from its element at 0 K, and any atom that it replaces returns to its own, so no compound limits their chemical potentials. The Fermi level is in the middle of HSE06's gap, and each method has its own lowest charge there. The elements have r²SCAN's structures and magnetic orders in each method, but for weak moments and moves worth under 0.05 eV, and any change that r²SCAN found in a larger supercell is added in each. Unless it's noted otherwise, the r²SCAN and rev-vdW-DF2 values are VASP's, shifted by our DFT code's difference from it on single points in r²SCAN. The HSE06 value comes from the same code and supercells as its levels, with no dispersion forces. The rev-vdW-DF2 value comes from single points in VASP on r²SCAN's structures and spins, at each charge within 0.5 eV of the lowest in r²SCAN. HSE06's and rev-vdW-DF2's formation energies haven't been checked against measurements.", "r²SCAN": {"program": "VASP, shifted towards our DFT code", "charge": 1, "energy_eV": -1.52}, "HSE06": {"program": "our DFT code", "charge": 1, "energy_eV": -1.26, "by_charge_with_fermi_level_at_valence_band_top_eV": {"+1": -2.46, "−1": 0.49}}, "rev-vdW-DF2": {"program": "VASP, shifted towards our DFT code", "charge": 1, "energy_eV": -1.7}, "agreement": {"on_the_sign": "they agree", "spread_eV": 0.44, "spread_as_percent_of_the_mean_size": 29}}, "explaining_quantities": {"about": "These are for the first supercell, and the charges that came out stable, except those whose energy is only an estimate. Each functional relaxes from the last one's structure, and stops once it's predicted to gain under 8 meV more (16 in r²SCAN, after its first step), so distances may be a few hundredths of an Å off its own minimum, or still the last one's. One k-point can split bonds that should be equal, by as much as 6% for a soft centre in a narrow gap, and so a splitting of that size doesn't show a real distortion. A guest's move off its site may be false too. Orbitals are Kohn–Sham ones at the supercell's one k-point, which misses the band edges, and count from that functional's own valence-band top with no correction for the cell's charge, so they aren't transition levels. The nearest atoms needn't all be bonded.", "host_band_edges_on_r²SCAN's_structure_with_the_mean_potentials_aligned": {"r²SCAN": {"valence_band_top_eV": 0.0, "conduction_band_bottom_eV": 2.06}, "HSE06": {"valence_band_top_eV": -0.28, "conduction_band_bottom_eV": 2.12}}, "host_static_permittivity_in_r²SCAN_principal_values": [10.2, 10.2, 10.2], "r²SCAN": {"moments_and_shares": "within VASP's atomic spheres", "nearest_atoms_of_the_replaced_atom_Å": {"Al": [2.38, 2.38, 2.38], "In": [2.52]}, "by_charge": {"+1": {"nearest_atoms_Å": {"Al": [1.85, 1.85, 3.43], "In": [2.39]}, "guest_off_its_site_Å": 0.56, "largest_move_of_a_host_atom_Å": 0.5, "the_cell's_moment_μB": 0, "highest_filled_orbital": {"eV": -0.42, "percent_on_the_guest": 0}, "lowest_empty_orbital": {"eV": 1.86, "percent_on_the_guest": 11}}, "-1": {"nearest_atoms_Å": {"Al": [1.76, 1.76, 3.25], "In": [2.57]}, "guest_off_its_site_Å": 1.02, "largest_move_of_a_host_atom_Å": 0.79, "the_cell's_moment_μB": 0, "highest_filled_orbital": {"eV": 0.52, "percent_on_the_guest": 14}, "lowest_empty_orbital": {"eV": 2.47, "percent_on_the_guest": 2}}}}, "HSE06": {"moments_and_shares": "Hirshfeld's and Voronoi's, in our DFT code", "nearest_atoms_of_the_replaced_atom_Å": {"Al": [2.38, 2.38, 2.38], "In": [2.52]}, "by_charge": {"+1": {"nearest_atoms_Å": {"Al": [1.85, 1.85, 3.46], "In": [2.39]}, "guest_off_its_site_Å": 0.56, "largest_move_of_a_host_atom_Å": 0.52, "the_cell's_moment_μB": 0, "highest_filled_orbital": {"eV": -0.46, "percent_on_the_guest": 0}, "lowest_empty_orbital": {"eV": 2.31, "percent_on_the_guest": 8}}, "-1": {"nearest_atoms_Å": {"Al": [1.76, 1.76, 3.25], "In": [2.58]}, "guest_off_its_site_Å": 1.02, "largest_move_of_a_host_atom_Å": 0.8, "the_cell's_moment_μB": 0, "highest_filled_orbital": {"eV": 0.47, "percent_on_the_guest": 8}, "lowest_empty_orbital": {"eV": 2.84, "percent_on_the_guest": 1}}}}, "DD-RSH-CAM": {"moments_and_shares": "Hirshfeld's and Voronoi's, in our DFT code", "nearest_atoms_of_the_replaced_atom_Å": {"Al": [2.38, 2.38, 2.38], "In": [2.52]}, "by_charge": {"+1": {"nearest_atoms_Å": {"Al": [1.84, 1.84, 3.46], "In": [2.38]}, "guest_off_its_site_Å": 0.57, "largest_move_of_a_host_atom_Å": 0.52, "the_cell's_moment_μB": 0, "highest_filled_orbital": {"eV": -0.46, "percent_on_the_guest": 0}, "lowest_empty_orbital": {"eV": 2.46, "percent_on_the_guest": 8}}, "-1": {"nearest_atoms_Å": {"Al": [1.74, 1.74, 3.25], "In": [2.58]}, "guest_off_its_site_Å": 1.02, "largest_move_of_a_host_atom_Å": 0.78, "the_cell's_moment_μB": 0, "highest_filled_orbital": {"eV": 0.49, "percent_on_the_guest": 7}, "lowest_empty_orbital": {"eV": 3.01, "percent_on_the_guest": 1}}}}}, "structure": {"host": {"relaxed_in": "r²SCAN", "relaxed_by": "our DFT code", "cell": {"a": 5.579}, "sites": [["In", "1a", 0, 0, 0], ["Al", "3c", 0, 0.5, 0.5], ["P", "4e", 0.261, 0.261, 0.261]], "starting_structure": "an ordered model of a disordered alloy, made by putting other elements into a structure from the Materials Project or the Crystallography Open Database and relaxing it with the learned potential PET-OMat"}, "defect_in_r²SCAN": {"supercell_vectors_Å": [[-5.579, -5.579, 5.579], [-5.579, 5.579, 5.579], [-5.579, 0.0, -11.159]], "the_16_nearest_atoms_from_the_guest_by_charge_Å": {"+1": [["Al", 0.83, 1.29, -1.03], ["Al", 0.84, -1.03, 1.29], ["In", -1.75, -1.15, -1.14], ["Al", -2.21, 1.84, 1.88], ["P", 2.24, -2.64, 0.22], ["P", 2.23, 0.24, -2.65], ["P", 2.18, 2.83, 0.24], ["P", 2.19, 0.25, 2.83], ["P", -0.4, -2.64, -2.65], ["P", -0.41, 2.79, -2.54], ["P", -0.4, -2.54, 2.79], ["P", -0.4, 2.88, 2.89], ["In", 3.72, -1.2, -1.22], ["P", -3.29, 0.26, -2.59], ["P", -3.29, -2.6, 0.28], ["Al", 0.88, -3.99, -1.16]], "-1": [["Al", 0.51, 1.3, -1.08], ["Al", 0.53, -1.08, 1.29], ["In", -2.39, -0.68, -0.66], ["Al", -2.64, 1.34, 1.35], ["P", 1.79, -2.73, 0.17], ["P", 1.79, 0.22, -2.74], ["P", 1.76, 0.24, 2.86], ["P", 1.76, 2.88, 0.19], ["P", -1.09, -2.47, -2.45], ["In", 3.22, -1.34, -1.37], ["P", -0.98, 2.72, -2.5], ["P", -0.88, -2.54, 2.73], ["Al", 3.21, 1.58, 1.54], ["P", -1.0, 2.7, 2.69], ["Al", 0.29, -1.19, -3.94], ["Al", 0.31, -3.97, -1.21]]}}}, "notes": {"on all the methods": ["Charges from +1 to −1 were calculated, in a supercell of 48 atoms whose images lie 9.7 Å apart. There, at one mean-value k-point, away from Γ, VASP relaxed 36 defect structures with PBEsol, and then, with r²SCAN, the best at each charge that the defect held. A relaxation stops, often at its first step in the second functional, once it is predicted to gain under 4 meV more in the first or 8 meV in the second (16 after its first step), and that gain is counted. One that runs out of steps may have up to 50 meV left. The size correction (after Kumagai and Oba) uses a static permittivity of 10.2. Of the structures in PBEsol, 20 began from random distortions, at charges of +1, 0 and −1. Where PBEsol left other forms near the best there, the lowest few were relaxed in r²SCAN too. That stage, with its finds carried to nearby charges, lowered the first supercell's own state by 0.11 eV at 0.", "Only the nearest neighbours are listed, so longer bonds may be left out.", "Every value leaves out spin–orbit coupling, which in r²SCAN narrows the host's gap by 0.04 eV (2%).", "The host was relaxed with its symmetry kept. On a coarser k-mesh that both codes took, VASP's gap with the supercell's PAW files differs from our DFT code's in HSE06 by +0.001 eV (+0.1%), and in DD-RSH-CAM by +0.004 eV (+0.1%).", "DD-RSH-CAM's share of exact exchange comes from the electronic permittivity in r²SCAN, and wasn't made self-consistent. Fitted to the screening in the random-phase approximation on r²SCAN's bands, its inverse range is 1.23 Å⁻¹.", "The search can still miss a lower structure. In 91 settled defects of a random sample, twelve further random starting structures at each charge that they held lowered the least energy at some Fermi level by over 0.1 eV in 11, in r²SCAN's first supercell. The median of those falls was 0.4 eV (17% of the gap), and the largest 1.9 eV. Counting unstable charges too, 27 of 424 states fell by over 0.1 eV. This record's values include no such further random structures.", "At a charge of 0, the stage with random starts replaced the search's earlier state, for a gain of under 0.5 eV. That earlier state didn't go on to any larger supercell or hybrid, where it could be the lower. ", "To scale any error here, 0.1 eV is 4.2% of this crystal's gap in HSE06. The tests and other runs of ours that the methods' notes cite mostly used earlier builds of the programs."], "on r²SCAN": ["Aligned by the mean electrostatic potential, HSE06's valence-band top lies 0.28 eV below r²SCAN's, and its conduction-band bottom 0.06 eV above r²SCAN's, whose gap is 2.06 eV with the supercell's settings. Unless it is said below, a deep level stays put while those edges move, so its depth changes by that edge's shift.", "With r²SCAN, VASP also relaxed the states that are stable or nearly so in a larger supercell, of 96 atoms whose images lie 13.7 Å apart, and corrected them likewise. That changed their energies by +0.04 eV at +1, +0.02 eV at 0 and +0.01 eV at −1. The results include those changes, while the structures and the relaxation that follows a capture are the first cell's. Any other charge takes the change of the nearest one that was repeated. Counting from the valence-band top, the first cell alone gave (+1/−1) at 1.50 eV.", "The level (+1/−1) takes more than one electron at once, but there the charge 0 lies 0.09 eV higher, so near that a negative U isn't shown.", "At a charge of +1, it has 2 Al at 1.85 Å and 1 In at 2.39 Å, where P had 3 Al at 2.38 Å and 1 In at 2.52 Å (of which 1 Al is now 3.43 Å away), and lies 0.6 Å off the site. At a charge of −1, it has 2 Al at 1.76 Å and 1 In at 2.57 Å, where P had 3 Al at 2.38 Å and 1 In at 2.52 Å (of which 1 Al is now 3.25 Å away), and lies 1.0 Å off the site, and one In atom has moved 0.8 Å towards the defect's site.", "These energies put the crystal 12 meV per atom above its competing phases of other formulas, which is within the functional's error, so it is taken as level with them, which narrows the chemical potentials' range or fixes them.", "The atoms then move, by 5.1 amu^½ Å in mass-weighted distance, and give 0.59 eV to phonons, so the emission peaks at 0.80 eV. Of that relaxation, 0.05 eV is the correction for the cell's size, mostly for the ions' polarisation beyond it. The motion and its forces are only those within the cell. By the forces that set off that motion, the phonons' mean energy is 28 meV, and so the Huang–Rhys factor is 21. That makes the band 0.31 eV wide at half its height in the cold, and 0.43 eV at 300 K. The two states' parabolas cross 0.27 eV up, which is the classical barrier to capture without light. Any error in HSE06's gap passes into these energies. That isn't among the levels above, since the state at a charge of 0 misses being stable by 0.09 eV where it comes nearest. In that state, with one unpaired electron and 59% of the atoms' spin on one Al, one In and one O, it has 2 Al at 1.82 Å and 1 In at 2.41 Å, where P had 3 Al at 2.38 Å and 1 In at 2.52 Å (of which 1 Al is now 3.17 Å away), and lies 0.7 Å off the site. Stiff modes rule the phonons' mean energy, so the Huang–Rhys factor is a lower bound. In our tests of an earlier version of this method in GaN, emission peaks were 0.15 to 0.9 eV too low, or 4 to 26% of its gap.", "These further numbers aren't settled. At a charge of 0 the search for a trapped electron found one that is bound by 0.91 eV, but only 22% of it lies on its leading atom. The distortion that traps the electron costs 0.79 eV, so that its light would peak at 0.71 eV.", "O₂ is taken as no richer than at 1000 K and 1 bar, and all else is at 0 K.", "HSE06 often makes so wide a gap too narrow, by a few tenths of an eV or, in the widest, by over 2 eV, so levels may lie further from one edge or both than is given, and one just inside the true gap may be missed. The edges' error also passes into the formation energies of charged states, and of those with a shallow or localised carrier.", "The chemical potentials rest on energies at 0 K in r²SCAN, by our DFT code, of the elements, the host and any competing phases, each relaxed within its symmetry and searched for lower magnetic states in small cells. Those phases were picked from lists of known and predicted crystals by earlier calculations and learned potentials' estimates, so one may have been missed. Unmeasured cells that seem to be only the host with a little of the guest weren't counted."], "on HSE06": ["Our DFT code then relaxed the perfect cell and three of the defect's structures in HSE06, on the same lattice. The perfect cell's atoms moved by up to 0.01 Å, which gained 0.00 eV, and the defect's structures were given the same moves beforehand. The valence-band top and the gap of 2.40 eV are HSE06's by our DFT code for the crystal's own cell, whose atoms were relaxed likewise, but on a k-mesh and with its symmetry kept. That hardly changed the gap.", "At each structure's end our DFT code searched for a lower electronic state, with the net spin free. The atoms were held in that search, so it can miss a state that is lower only once they have moved. For the states that count it found none more than 0.03 eV lower.", "With r²SCAN, VASP also relaxed the states that are stable or nearly so in a larger supercell, of 96 atoms whose images lie 13.7 Å apart, and corrected them likewise. That changed their energies by +0.04 eV at +1, +0.02 eV at 0 and +0.01 eV at −1. HSE06 wasn't run in that cell, and its energies at those charges are given the same changes. Any other charge takes the change of the nearest one that was repeated.", "As the Fermi level rises through the gap, the defect's charge goes from +1 to −1. (+1/−1) lies 1.47 eV above the valence-band top and 0.93 eV below the conduction-band bottom. It takes more than one electron at once (negative U), and there the charge 0 lies 0.15 eV higher.", "Counting from the valence-band top, the study from r²SCAN's energies, in the same gap, has (+1/−1) at 1.48 eV.", "At a charge of +1, it has 2 Al at 1.85 Å and 1 In at 2.39 Å, where P had 3 Al at 2.38 Å and 1 In at 2.52 Å (of which 1 Al is now 3.46 Å away), and lies 0.6 Å off the site. At a charge of −1, it has 2 Al at 1.76 Å and 1 In at 2.58 Å, where P had 3 Al at 2.38 Å and 1 In at 2.52 Å (of which 1 Al is now 3.25 Å away), and lies 1.0 Å off the site, and one In atom has moved 0.8 Å towards the defect's site.", "The defect's own relaxation in HSE06 gained 0.01 eV at +1, 0.01 eV at 0 and 0.01 eV at −1.", "The following capture's numbers are only for information, and aren't settled, since one of its two states isn't counted as stable. At a charge of −1 the defect can capture a hole from the valence-band top, which frees 1.33 eV. The atoms then move, by 5.4 amu^½ Å in mass-weighted distance, and give 0.69 eV to phonons, so the emission peaks at 0.64 eV. Of that relaxation, 0.05 eV is the correction for the cell's size, mostly for the ions' polarisation beyond it. The motion and its forces are only those within the cell. By the forces that set off that motion, the phonons' mean energy is 29 meV, and so the Huang–Rhys factor is 24. That makes the band 0.33 eV wide at half its height in the cold, and 0.47 eV at 300 K. The two states' parabolas cross 0.15 eV up, which is the classical barrier to capture without light. Any error in HSE06's gap passes into these energies. This capture is at the level (0/−1), 1.33 eV above the valence-band top and 1.07 eV below the conduction-band bottom. That isn't among the levels above, since the state at a charge of 0 misses being stable by 0.15 eV where it comes nearest. In that state, with one unpaired electron and 46% of the atoms' spin on one Al and one In, it has 2 Al at 1.82 Å and 1 In at 2.42 Å, where P had 3 Al at 2.38 Å and 1 In at 2.52 Å (of which 1 Al is now 3.18 Å away), and lies 0.7 Å off the site.", "HSE06 often makes so wide a gap too narrow, by a few tenths of an eV or, in the widest, by over 2 eV, so levels may lie further from one edge or both than is given, and one just inside the true gap may be missed."], "on DD-RSH-CAM": ["Our DFT code then relaxed the perfect cell and three of the defect's structures in DD-RSH-CAM, on the same lattice. The perfect cell's atoms hardly moved. The valence-band top and the gap of 2.55 eV are DD-RSH-CAM's by our DFT code for the crystal's own cell, whose atoms were relaxed likewise, but on a k-mesh and with its symmetry kept. That hardly changed the gap. DD-RSH-CAM's share of exact exchange falls from 100% at short range to 13% at long range, which is the inverse of the crystal's electronic permittivity, and is half way between at 0.4 Å.", "At each structure's end our DFT code searched for a lower electronic state, with the net spin free. The atoms were held in that search, so it can miss a state that is lower only once they have moved. For the states that count it found none more than 0.03 eV lower.", "With r²SCAN, VASP also relaxed the states that are stable or nearly so in a larger supercell, of 96 atoms whose images lie 13.7 Å apart, and corrected them likewise. That changed their energies by +0.04 eV at +1, +0.02 eV at 0 and +0.01 eV at −1. DD-RSH-CAM wasn't run in that cell, and its energies at those charges are given the same changes. Any other charge takes the change of the nearest one that was repeated.", "As the Fermi level rises through the gap, the defect's charge goes from +1 to −1. (+1/−1) lies 1.53 eV above the valence-band top and 1.02 eV below the conduction-band bottom. It takes more than one electron at once (negative U), and there the charge 0 lies 0.13 eV higher.", "Counting from the valence-band top, the study from r²SCAN's energies, in HSE06's gap of 2.4 eV, has (+1/−1) at 1.48 eV. That puts (+1/−1) 0.92 eV below HSE06's conduction-band bottom.", "At a charge of +1, it has 2 Al at 1.84 Å and 1 In at 2.38 Å, where P had 3 Al at 2.38 Å and 1 In at 2.52 Å (of which 1 Al is now 3.46 Å away), and lies 0.6 Å off the site. At a charge of −1, it has 2 Al at 1.74 Å and 1 In at 2.58 Å, where P had 3 Al at 2.38 Å and 1 In at 2.52 Å (of which 1 Al is now 3.25 Å away), and lies 1.0 Å off the site, and one In atom has moved 0.8 Å towards the defect's site.", "The defect's own relaxation in DD-RSH-CAM gained 0.02 eV at +1, 0.03 eV at 0 and 0.03 eV at −1.", "The following capture's numbers are only for information, and aren't settled, since one of its two states isn't counted as stable. At a charge of −1 the defect can capture a hole from the valence-band top, which frees 1.40 eV. The atoms then move, by 5.3 amu^½ Å in mass-weighted distance, and give 0.64 eV to phonons, so the emission peaks at 0.77 eV. Of that relaxation, 0.05 eV is the correction for the cell's size, mostly for the ions' polarisation beyond it. The motion and its forces are only those within the cell. By the forces that set off that motion, the phonons' mean energy is 29 meV, and so the Huang–Rhys factor is 22. That makes the band 0.32 eV wide at half its height in the cold, and 0.45 eV at 300 K. The two states' parabolas cross 0.23 eV up, which is the classical barrier to capture without light. Any error in DD-RSH-CAM's gap passes into these energies. This capture is at the level (0/−1), 1.40 eV above the valence-band top and 1.15 eV below the conduction-band bottom. That isn't among the levels above, since the state at a charge of 0 misses being stable by 0.13 eV where it comes nearest. In that state, with one unpaired electron and 46% of the atoms' spin on one Al and one In, it has 2 Al at 1.79 Å and 1 In at 2.40 Å, where P had 3 Al at 2.38 Å and 1 In at 2.52 Å (of which 1 Al is now 3.20 Å away), and lies 0.7 Å off the site."]}, "run_times": ["HSE06 single point, with a search for lower states, in our DFT code, 2 runs (48 atoms): 162 to 453 s each on 8 vCPUs (AMD EPYC, Intel Xeon).", "HSE06 relaxation, with a search for lower states, in our DFT code, 4 runs (48 atoms): 193 to 408 s each on 8 vCPUs (AMD EPYC, Intel Xeon).", "HSE06 band edges of the host in our DFT code, 2 runs (8 atoms): 8 s each on 16 vCPUs (AMD EPYC).", "HSE06 relaxation of the host's own cell in our DFT code (8 atoms): 13 s on 8 vCPUs (AMD EPYC).", "DD-RSH-CAM single point, with a search for lower states, in our DFT code, 2 runs (48 atoms): 492 to 630 s each on 8 vCPUs (Intel Xeon).", "DD-RSH-CAM relaxation, with a search for lower states, in our DFT code, 4 runs (48 atoms): 264 to 1,912 s each on 8 vCPUs (AMD EPYC, Intel Xeon).", "DD-RSH-CAM band edges of the host in our DFT code, 2 runs (8 atoms): 11 to 30 s each on 16 vCPUs (AMD EPYC).", "DD-RSH-CAM relaxation of the host's own cell in our DFT code (8 atoms): 36 s on 8 vCPUs (Intel Xeon).", "HSE06 single point of a reference in our DFT code, 2 runs (2 to 4 atoms): 10 to 20 s each on 8 vCPUs (AMD EPYC).", "r²SCAN single point, with a search for lower states, in our DFT code, 3 runs (48 atoms): 65 to 97 s each on 8 vCPUs (Intel Xeon).", "r²SCAN single point of a reference in our DFT code, 2 runs (2 to 4 atoms): 3 to 9 s each on 8 vCPUs (AMD EPYC).", "G₀W₀ of the host in our DFT code (8 atoms): 7 s on 16 vCPUs (AMD EPYC).", "G₀W₀ of a doped supercell in our DFT code, 2 runs (48 atoms): 37 to 38 s each on 16 vCPUs (Intel Xeon)."]}